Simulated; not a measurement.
{"formula": "KCo(HCO2)3", "space_group": "P6_322", "property": "magnetic ordering temperature, exchange couplings and magnons", "method": {"name": "r²SCAN+U (U = 2.3 eV on Co) fit to collinear orders' energies, with a classical Monte Carlo", "program": "The DFT code and UppASD 6.0.2", "known_error": "On oxides and fluorides with a U it was mostly too low, and came within a quarter of the measured ordering temperature for 7 of 9 in our first test but only 1 of 11 in a second, where it gave 0.1 to 2 times the measured one, and it was far too high for a ferromagnetic iodide."}, "notes": ["The couplings are from the energies of collinear orders, with the relaxed crystal held. 11 runs were made, in cells of up to 56 atoms. The k-meshes have 18 to 48 points.", "The magnons are from linear spin-wave theory without anisotropy.", "The Curie–Weiss temperature is much rougher than an ordering temperature, and can have the wrong sign where couplings compete.", "A coupling's neighbours are the number of such pairs that an atom of its first site has, on average.", "With the same couplings, quantum spins S would have mean-field and Curie–Weiss temperatures (S + 1)/S times as large as these classical ones.", "With a U the couplings and magnons may still be too strong. Classical spins order too low, which can hide that in the temperature.", "The remaining notes are on the crystal's structure and ground state.", "In our tests on oxides, the gap in r²SCAN with a U missed measured ones by 0.5 eV on average, and was about as often too wide as too narrow.", "r²SCAN+U can choose the wrong magnetic order, or give one to a crystal that really has none."], "caution": "The crystal's structure or ground state is in some doubt; see the notes after the results.", "values": {"neel_temperature_K": 14, "mean_field_temperature_K": 20, "curie_weiss_temperature_K": -20, "model_keeps_the_order": true, "magnon_bandwidth_meV": 3.4, "fastest_magnon_speed_km_per_s": 2.2, "slowest_magnon_speed_km_per_s": 1.5, "mean_spins_with_what_they_induce_μB": {"Co": 3.0}, "chief_couplings": [{"pair": "Co–Co", "distance_Å": 5.86, "neighbours": 6, "spins": "opposed", "J_meV": -0.87}, {"pair": "Co–Co", "distance_Å": 7.05, "neighbours": 6, "spins": "parallel", "J_meV": 0.0}, {"pair": "Co–Co", "distance_Å": 8.44, "neighbours": 2, "spins": "parallel", "J_meV": -0.01}]}, "structure": {"cell": {"a": 7.049, "c": 8.442}, "sites": [["K", "2b", 0, 0, 0.25], ["Co", "2c", "1/3", "2/3", 0.25], ["H", "6g", 0.5946, 0, 0], ["C", "6g", 0.4389, 0, 0], ["O", "12i", 0.0993, 0.4049, 0.1105]], "relaxed_in": "r²SCAN+U (U = 2.3 eV on Co)", "starting_structure": "a measured one from the Crystallography Open Database"}, "ground_state": {"method": "r²SCAN+U", "program": "dft", "energy_above_hull_meV_per_atom": 120, "magnetic_order": "antiferromagnetic"}, "notes_on_the_results": {"notes": ["They are fitted to E = −Σ J e·e over pairs of unit vectors, so a positive J favours parallel spins. There are 4 couplings, out to 9.2 Å, which take in those of longer bonds. Of the couplings, 1 is too small to tell from none, and taken as none. The fit misses the energies by 0.00 meV per spin, where those energies span 5.2 meV per spin.", "All of one atom's couplings add up to: Co +5.15 meV. In such a sum each counts as positive where it favours this order. In the model, parallel spins lie 5.2 meV per spin above this order, with the structure held.", "In the model this order is stable against every small turn, so no spiral, canting or other order lies lower.", "The remaining notes are on the crystal's structure and ground state.", "The lowest calculated mixture of competing phases rests on the fitted energy of Co, with which that metal's compounds are usually off by 0.1 eV for each of its atoms, and seldom by over 0.3. Alloys and other metal-rich compounds of Co are left out in r²SCAN+U, and one of them might lower the mixture."]}, "run_times": {"this_property": ["r²SCAN+U single point, 2 runs (28 atoms, 48 k-points, spin-polarised): 39 to 46 s each on 4 vCPUs (AMD EPYC).", "r²SCAN+U single point, 9 runs (56 atoms, spin-polarised): from 22 s (32 k-points) to 42 s (18 k-points) on 16 vCPUs (AMD EPYC), summing to 4.8 min.", "UppASD, classical Heisenberg Monte Carlo temperature scan with the model's ground state and spin waves (2 spins and 14 couplings per cell, supercells of some thousands of spins): 30 s on 16 vCPUs (AMD EPYC).", "Together these used 91 vCPU-minutes."]}}